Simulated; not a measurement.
{"formula": "TiSnO4", "space_group": "I4_1md", "property": "Seebeck coefficient against doping and temperature", "of": {"carriers": "electrons"}, "method": {"name": "Boltzmann equation at a constant relaxation time, on HSE06's bands with spin–orbit coupling, as our own script fitted them to its levels and r²SCAN's", "program": "The DFT code and BoltzTraP2 26.3.1"}, "notes": ["BoltzTraP2 interpolated the bands from 79 k-points that symmetry leaves distinct, and misses further points near the edges by about 1 meV.", "Each mass is that of one parabolic band with as many electrons and the same conductivity or Seebeck coefficient.", "The values without an axis are for grains of all orientations side by side.", "While one sign of carrier conducts, the coefficient depends on how the relaxation time changes with energy, and not on its length. The second set of values has scattering in proportion to the density of states, which in doped crystals missed measurements by more, nearly always falling short, and sometimes had the wrong sign.", "The highest power factor is sought among the dopings of 10¹⁷ to 10²¹ per cm³ that give the coefficient the carriers' own sign, and leave the Fermi level within 0.5 eV of the gap.", "Doping only moves the Fermi level in the static crystal's bands, which is crude at 10²¹ per cm³. Phonon drag and polarons are left out, and whether the crystal can be so doped or so heated isn't calculated.", "The remaining notes are on the crystal's structure and ground state.", "The gap in r²SCAN is typically 20 to 30% too narrow, by our tests."], "caution": "Some of these results are doubtful; see the notes after them.", "structure": {"cell": {"a": 6.618, "c": 6.177}, "sites": [["Ti", "4a", 0, 0, 0], ["Sn", "4a", 0, 0, 0.4978], ["O", "8b", 0, 0.1932, 0.7589], ["O", "8b", 0, 0.1965, 0.2363]], "relaxed_in": "r²SCAN", "starting_structure": "a calculated one from the Alexandria database"}, "values": {"net_doping_per_cm3": [1e+18, 1e+19, 1e+20, 1e+21], "seebeck_coefficient_microvolt_per_K": {"300 K": [-503, -308, -132, -37], "600 K": [-598, -401, -212, -72], "900 K": [-657, -459, -266, -108]}, "seebeck_coefficient_with_scattering_by_density_of_states_microvolt_per_K": {"300 K": [-450, -256, -91, -12], "600 K": [-541, -344, -158, -24], "900 K": [-593, -396, -203, -42]}, "seebeck_coefficient_by_axis_microvolt_per_K": {"a": {"300 K": [-501, -305, -130, -34], "600 K": [-594, -397, -208, -68], "900 K": [-652, -454, -261, -104]}, "c": {"300 K": [-506, -310, -134, -39], "600 K": [-601, -404, -215, -75], "900 K": [-661, -463, -270, -111]}}, "conductivity_over_relaxation_time_1e18_per_ohm_m_s": {"300 K": [0.027, 0.27, 2.6, 22], "600 K": [0.025, 0.25, 2.5, 20], "900 K": [0.023, 0.23, 2.2, 18]}, "conductivity_over_relaxation_time_by_axis_1e18_per_ohm_m_s": {"a": {"300 K": [0.019, 0.19, 1.8, 14], "600 K": [0.017, 0.17, 1.7, 13], "900 K": [0.015, 0.15, 1.5, 12]}, "c": {"300 K": [0.044, 0.44, 4.3, 37], "600 K": [0.042, 0.42, 4.1, 35], "900 K": [0.038, 0.38, 3.8, 31]}}, "fermi_level_above_the_conduction_band_bottom_eV": {"300 K": [-0.09, -0.02, 0.06, 0.29], "600 K": [-0.23, -0.11, 0.03, 0.27], "900 K": [-0.4, -0.22, -0.03, 0.24]}, "conductivity_mass_in_electron_masses": {"300 K": [1.0, 1.0, 1.1, 1.3], "600 K": [1.1, 1.1, 1.1, 1.4], "900 K": [1.2, 1.2, 1.3, 1.6]}, "seebeck_mass_in_electron_masses": {"300 K": [1.1, 1.1, 1.1, 1.2], "600 K": [1.1, 1.1, 1.1, 1.2], "900 K": [1.2, 1.2, 1.2, 1.3]}, "highest_power_factor_over_relaxation_time_1e10_W_per_m_K2_s": {"300 K": 4.6, "600 K": 13, "900 K": 22}, "doping_at_that_power_factor_per_cm3": {"300 K": 1e+20, "600 K": 3e+20, "900 K": 5e+20}, "seebeck_coefficient_at_that_power_factor_microvolt_per_K": {"300 K": -130, "600 K": -131, "900 K": -143}, "gap_of_these_bands_eV": 3.44}, "ground_state": {"method": "r²SCAN", "program": "dft", "energy_above_hull_meV_per_atom": 49, "magnetic_order": "none"}, "notes_on_the_results": {"notes": ["The bands are r²SCAN's, corrected by a fit to HSE06's own levels at 45 k-points. Near the edges the fit misses a point that is left out of it by about 2 meV, on average.", "The bands have a gap of 3.44 eV, against a gap of 2.20 eV in r²SCAN with spin–orbit coupling.", "Within 0.3 eV of their bottom, the conduction bands have minima at Γ (one valley).", "The remaining notes are on the crystal's structure and ground state.", "Another structure of this formula, one from the Materials Project in space group Cmmm, lies 24 meV per atom below the crystal."], "on_the_method": {"known_error": "In our only tests with gaps over 1 eV in r²SCAN, on three oxides and TiCoSb, whose gaps reach 2.2 eV, it fell short of all 14 measured coefficients, typically by a third."}}, "run_times": {"this_property": ["r²SCAN+SOC single point with band energies, 3 runs (12 atoms, 4×4×4 k-mesh): from 12 s (bands at 16 k-points) to 16 s (bands at 36 k-points) on 16 vCPUs (AMD EPYC), summing to 43 s.", "r²SCAN+SOC single point with band energies, 2 runs (12 atoms, 4×4×4 k-mesh): 13 s (bands at 4 k-points) and 23 s (bands at 6 k-points) on 4 vCPUs (AMD EPYC).", "Gaussian-process model of a hybrid's correction to the bands, 3 runs: 1 to 2 s each on 4 vCPUs (Intel Xeon), summing to 4 s.", "HSE06+SOC single point with band energies, 2 runs (12 atoms, 3×3×3 k-mesh, light settings): 95 s (bands at 17 k-points) and 2.5 min (bands at 22 k-points) on 16 vCPUs (AMD EPYC).", "BoltzTraP2, band interpolation and Boltzmann transport (12 atoms, 24 bands, 79 irreducible k-points): 13 s on 4 vCPUs (Intel Xeon).", "BoltzTraP2, band interpolation and search for valleys (12 atoms, 24 bands, 79 irreducible k-points): 2 s on 4 vCPUs (Intel Xeon).", "Together these used 81 vCPU-minutes."]}}